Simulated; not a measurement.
{"formula": "Ca2AgSb2", "space_group": "C2/m", "property": "optical response and colour of a metal", "method": {"name": "r²SCAN+rVV10", "program": "dft", "known_error": "In our tests on 21 metals, its reflectance near 633 nm missed the measured one by 4 percentage points in the median, but by 19 to 28 in copper, TiN and AuAl₂, and in an earlier test by 38 in VN."}, "notes": ["The spectrum is that of independent particles, without local fields or spin–orbit coupling. The free electrons' damping isn't calculated, but taken as 0.1 eV. The transitions between bands are smeared by 0.1 eV, and their lifetimes, which would smooth peaks and dips, are left out.", "A reflectance is a flat surface's at normal incidence, and the colour is that of its mirror reflection in daylight. They and ε are means over polarisations. The film is free-standing and has that mean ε, and the sunlight is AM1.5G. The sphere is far smaller than the wavelength, and a value for a range is a mean over photon energy. The dip is the lowest clear local minimum from 390 to 750 nm, and its place is only rough.", "r²SCAN+rVV10 puts the filled d bands of Ag too high, so any transitions from them begin too low, in a true metal by some tenths of an eV.", "The lowest plasmon is taken as the first energy at which ε₁ rises through zero with an ε₂ under 2, or under 5 if that zero is sharp. The strongest peak of energy loss can lie far higher. Over 8 eV ε₁ often grazes zero, so the plasmon can be many eV wide, and another zero could have counted. Its energy hasn't been tested against measurement."], "values": {"unscreened_plasma_energy_of_free_electrons_eV": 1.72, "least_unscreened_plasma_energy_over_polarisations_eV": 0.83, "polarisation_of_plasmon_and_onset": "in the direction in which the crystal conducts best", "lowest_plasmon_eV": 12.73, "interband_onset_eV": null, "reflectance_percent": {"450 nm": 42, "550 nm": 44, "633 nm": 46, "650 nm": 46}, "permittivity_at_633_nm": {"ε1": 5.3, "ε2": 13}, "dip_in_reflectance": {"wavelength_nm": 480, "reflectance_percent": 40}, "interband_ε2": {"0.5 eV": 19, "0.75 eV": 18, "1 eV": 18, "1.25 eV": 16, "1.5 eV": 15, "2 eV": 12, "3 eV": 12, "5 eV": 6.6}, "colour_CIELAB": {"L*": 72, "a*": 2, "b*": 3, "C*": 4}, "sunlight_absorbed_by_an_opaque_piece_percent": 55, "daylight_through_a_10_nm_film_percent": 37, "width_of_hyperbolic_range_eV": 0.0, "absorption_of_a_small_sphere_in_water_um2_per_um3": {"400 to 700 nm": 15, "700 to 1350 nm": 4.3}, "mean_interband_ε2_from_800_to_2500_nm": 17}, "structure": {"cell": {"a": 11.814, "b": 4.581, "c": 10.951, "beta": 114.44}, "sites": [["Ca", "4i", 0.0157, 0, 0.3472], ["Ca", "4i", 0.1725, 0, 0.1014], ["Ag", "4i", 0.3063, 0, 0.6621], ["Sb", "4i", 0.3376, 0, 0.4054], ["Sb", "4i", 0.4563, 0, 0.1164]], "relaxed_in": "r²SCAN+rVV10", "starting_structure": "a calculated one from the Alexandria database"}, "ground_state": {"method": "r²SCAN+rVV10", "program": "dft", "energy_above_hull_meV_per_atom": 100, "magnetic_order": "none"}, "notes_on_the_results": {"notes": ["The free electrons' plasma energy is 1.72 eV (2.6 at 17° from c, 1.2 along b and 0.8 at 41° from a). The plasmon is given for light polarised in the direction in which the crystal conducts best. That polarisation's ε₁ first rises through zero at 0.70 eV, but with an ε₂ of 41 that is too damped to count as a plasmon. The lowest zero that is sharp, or has little loss, is the plasmon at 12.73 eV.", "For light polarised in the direction in which the crystal conducts best, the ε₂ of the transitions between bands is already over 1 at 0.3 eV, the lowest energy that is looked at, so no onset is given. A clear window, in which it stays under 1 just above the plasmon, is looked for only where the plasmon lies under 5 eV.", "At 633 nm, by axis, ε is −6.8 + 16i at 17° from c, 11 + 8.3i along b and 11 + 14i at 42° from a. Depending on the polarisation, the reflectance runs from 36 to 60%, a contrast of 24 points.", "The absorption of a small sphere of it in water has no strong, clear peak between 0.5 and 5 eV, but rises to 78 μm² per μm³ by 5 eV. The sphere's plasmon needs ε₁ near −3.5 and a small ε₂.", "From 1.00 eV to 2.95 eV, ε₁ is negative for one polarisation and positive for another, and that is the widest of several such stretches. But to count as hyperbolic it has to be larger in size than ε₂ in both, and no such range is 0.05 eV wide. Within that stretch it comes nearest at 2.08 eV, where ε is −6.5 + 12i at 18° from c and 12 + 8.8i along b."]}, "run_times": {"this_property": ["r²SCAN+rVV10 single point with independent-particle optics (10 atoms, 240 k-points, 120-point k-mesh for the optics, 164 bands, k·p interpolation between the k-points): 58 s on 16 vCPUs (Intel Xeon)."]}}